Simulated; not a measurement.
{"formula": "LiIO2F2", "space_group": "Cmcm", "property": "effective masses", "method": {"name": "r²SCAN without spin–orbit coupling or phonons, as the bare bands' conductivity masses, averaged over each edge's carriers at 300 K", "program": "The DFT code and BoltzTraP2 26.3.1", "known_error": "In our tests against HSE06 with spin–orbit coupling, r²SCAN's mean masses were 8% off for the electrons of 12 semiconductors and 13% off for the holes of nine, which were mostly too light."}, "notes": ["A carrier's mass is the harmonic mean over directions.", "The distance to the next band is the least at one k-point, among the states within 0.1 eV of the edge.", "Spin–orbit coupling on its heavy atoms can change the masses markedly.", "Coordinates of k are in the reciprocal axes of the conventional cell.", "The remaining notes are on the crystal's structure and ground state.", "The gap of a halide in r²SCAN is typically 25 to 35% too narrow, by our tests."], "structure": {"cell": {"a": 6.733, "b": 6.62, "c": 7.134}, "sites": [["Li", "4a", 0, 0, 0], ["I", "4c", 0, 0.4594, 0.25], ["O", "8f", 0, 0.2915, 0.054], ["F", "8g", 0.1978, 0.9537, 0.25]], "relaxed_in": "r²SCAN", "starting_structure": "a calculated one, made by putting other elements into a structure from the Materials Project or the Crystallography Open Database and relaxing it with the learned potential PET-OMat"}, "values": {"electron_mass_mₑ": 1.4, "electron_masses_by_direction_mₑ": {"along a": 0.67, "along c": 1.5, "along b": 28}, "electron_density_of_states_mass_mₑ": 4.1, "effective_density_of_conduction_states_at_300_K_per_cm3": 2.1e+20, "conduction_bottom_at": "near k = (0.56, 0.08, 0)", "distance_to_the_next_conduction_band_eV": 0.36, "hole_mass_mₑ": 2.0, "hole_masses_by_direction_mₑ": {"along c": 0.8, "along a": 5.2, "along b": 14}, "hole_density_of_states_mass_mₑ": 8.5, "effective_density_of_valence_states_at_300_K_per_cm3": 6.2e+20, "valence_top_at": "near k = (0.58, 0, 0.39)", "distance_to_the_next_valence_band_eV": 0.0}, "ground_state": {"method": "r²SCAN", "program": "dft", "energy_above_hull_meV_per_atom": 0, "magnetic_order": "none"}, "notes_on_the_results": {"notes": ["The interpolation failed our checks on a uniform k-mesh of 360 points, so these masses are from one of 864, with any finer points near the band edges."]}, "run_times": {"this_property": ["r²SCAN single point with band energies, 4 runs (12 atoms, 72 k-points): from 10 s (bands at 2 k-points) to 19 s (bands at 69 k-points) on 4 vCPUs (Intel Xeon), summing to 55 s.", "r²SCAN single point with band energies, 10 runs (12 atoms, 72 k-points): from 6 s (bands at 154 k-points) to 19 s (bands at 320 k-points) on 16 vCPUs, summing to 1.8 min.", "BoltzTraP2, band interpolation and Boltzmann transport (12 atoms, 5 bands, 583 irreducible k-points): 35 s on 4 vCPUs (Intel Xeon).", "BoltzTraP2, band interpolation and Boltzmann transport (12 atoms, 5 bands, 2,321 irreducible k-points): 3.5 min on 32 vCPUs (AMD EPYC).", "Together these used 2.5 vCPU-hours."]}}